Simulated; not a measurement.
{"material": "amorphous ZrO₂", "defect": "Bi in place of Zr", "method": "These results are calculated by density functional theory, in the hybrid HSE06 unless a key names another functional. The film is modelled by 6 periodic cells, with no surface, which were chosen from 12 for a low energy and a wide gap. First the learned potential PET-MAD-S 1.6 quenched them from the melt at about 70 K/ps, with springs to keep hot anions from pairing. r²SCAN then aged each by keeping whichever of over 100 local disturbances lowered it, and r²SCAN+rVV10 relaxed it to zero stress. Plain r²SCAN then relaxed its atoms once more. Each site is a random Zr atom of a cell. The film only relaxes about the defect, and isn't melted or annealed with it, so an impurity that was there during growth may be bonded otherwise. Our plane-wave PAW DFT code relaxed each charge at fixed volume and spin, first in r²SCAN (500 eV) from distorted starts and from the neighbouring charges' structures, and then in HSE06 (450 eV) from the best of those, at Γ. Spin–orbit coupling and zero-point motion are left out. Charged cells have Kumagai and Oba's correction, and vertical levels that of Gake et al., both in our own code, with the film's dielectric constants from perturbation theory in r²SCAN, at Γ in one to three of its cells.", "known_error": "In our tests, mostly on vacancies, H and main-group guests in oxides and nitrides, a site's thermodynamic level in HSE06 moved by 0.05 eV in VASP at the same structures (root mean square), by 0.2 in a cell four times as large, and by 0.2 with 60% more starts, which moved a mean of six sites by 0.1. Most hardly moved, and a few by 1 eV or more. Those starts moved HSE06's vertical levels by 0.4 eV, and formation energies in both HSE06 and r²SCAN by 0.2, apart from two sites in Si₃N₄. Where we compared them, HSE06's gaps of such cells lay from about 1.5 eV under measured ones (SiO₂ and AlN) to about 1 over (Nb₂O₅), so whether a level near an edge is in a real film's gap isn't settled.", "check_against_measurements": "In HSE06, eleven vertical levels in amorphous oxides were 0.9 eV from measured absorption, photoemission and detrapping energies (root mean square), which misses our bar of 0.6, though an absorption also has the attraction that these leave out. The error in a change was 1.2 eV, against 2.1 for predicting none. HSE06's thermodynamic levels in two silicate glasses failed against redox potentials in melts: under 80% of pairs were in order, and changes were worse than predicting none. A melt compensates each charge and these cells don't, and the errors follow the defect's charge, by about 1 eV for each unit.", "definitions": "A level is the Fermi level at which two relaxed charges are equal in energy, whatever barrier lies between them. A vertical level keeps the atoms of its first charge, and has no attraction between electron and hole. Each method's edges are its own highest filled and lowest empty levels of the same cell with nothing added. They can be tail states, and they and the film's own traps can lie on the miscoordinated atoms that a fast quench leaves. U is the level at which a charge gains an electron less that at which it loses one. It is given only at sites where every carrier is on or beside the defect, and the spin on the Bi changes in both steps with no bond between anions made or broken, so its mean needn't be the difference of the mean levels. A carrier counts as spread if under about half of it lies in a sphere of 15 atoms' volume. So small a cell can't hold a shallow, hydrogen-like state. A state with no unpaired electron is spin-restricted. Each method has its own state of each charge, which is the lowest that it found, except that one with a spread carrier has to be 0.7 eV lower to count, and one with a carrier trapped elsewhere 0.5 eV. Charges that weren't tried can be lower, as the film itself can trap further carriers. A bond is any contact within 0.45 Å of the covalent radii's sum that no third atom bridges at over 80°. Formation energies have the Fermi level at the method's own valence edge, and exchange atoms with rhombohedral Bi and ω-Zr. They leave out what the glass itself gained, where undoing the defect shows a gain. If the Bi held all the change, its formal valence would be the charge plus 4. An atom's spin or share is that in its Voronoi cell.", "charges_tried": ["+1", "0", "−1", "−2"], "site": "4 of 6", "place_angstrom": [5.32, 11.05, 5.41], "bonds_of_the_Zr_that_was_there_in_r2scan": "O at 2.04, O at 2.08, O at 2.13, O at 2.13, O at 2.14, O at 2.14 Å", "the_host_cells_atoms_by_number_of_bonds_in_r2scan": {"O": {"2": 1, "3": 39, "4": 31, "5": 1}, "Zr": {"5": 1, "6": 10, "7": 18, "8": 6, "9": 1}}, "structure_before_relaxing_made_from_the_r2scan_host": {"lattice_angstrom": [[11.041, -0.107, 0.122], [-0.105, 10.782, 0.028], [0.122, 0.026, 10.953]], "positions_angstrom": {"O1": [5.51, 8.08, 8.32], "O2": [8.86, 9.59, 6.84], "O3": [7.61, 2.28, 3.08], "O4": [1.16, 2.98, 8.62], "O5": [11.15, 0.5, 3.02], "O6": [10.38, 8.75, 3.16], "O7": [1.52, 3.02, 2.98], "O8": [6.47, 6.99, 5.69], "O9": [3.62, 4.67, 4.07], "O10": [1.68, 5.75, 6.64], "O11": [10.13, 2.62, 3.97], "O12": [0.01, 10.02, 5.31], "O13": [8.97, 2.96, 6.81], "O14": [3.44, 6.19, 1.74], "O15": [5.95, 10.81, 1.0], "O16": [10.96, 1.45, 0.61], "O17": [1.36, 7.7, 2.43], "O18": [6.65, 10.37, 7.87], "O19": [3.98, 9.47, 10.57], "O20": [6.3, 4.5, 7.44], "O21": [0.98, 7.93, 10.6], "O22": [0.72, 5.46, 1.34], "O23": [4.55, 5.43, 10.55], "O24": [4.47, 9.23, 6.11], "O25": [5.47, 8.26, 1.84], "O26": [9.02, 11.32, 9.09], "O27": [6.74, 1.75, 6.03], "O28": [7.2, 5.17, 1.77], "O29": [3.93, 6.95, 5.13], "O30": [5.68, 6.32, 3.46], "O31": [2.52, 0.99, 10.52], "O32": [7.64, -1.32, 10.39], "O33": [5.76, 2.84, 0.75], "O34": [9.82, 8.29, 8.94], "O35": [1.56, 7.88, 5.03], "O36": [2.75, 9.08, 8.3], "O37": [1.91, 10.08, 1.52], "O38": [4.08, 3.5, 6.29], "O39": [7.22, 4.72, 9.86], "O40": [0.88, 5.55, 4.19], "O41": [8.94, 8.22, 0.98], "O42": [7.56, 8.13, 3.37], "O43": [6.88, 9.59, 5.28], "O44": [6.84, 4.45, 4.73], "O45": [9.06, 0.79, 5.12], "O46": [0.67, 7.89, 7.31], "O47": [8.34, 10.53, 2.71], "O48": [5.5, -0.41, 3.36], "O49": [9.83, 6.15, 10.54], "O50": [5.21, 0.97, 9.47], "O51": [3.99, 3.34, 8.91], "O52": [4.86, 1.91, 4.15], "O53": [9.47, 3.35, 9.7], "O54": [9.57, 6.08, 2.7], "O55": [1.84, 5.56, 9.3], "O56": [7.26, 2.23, 8.6], "O57": [9.19, 7.46, 5.36], "O58": [6.47, 7.07, 10.67], "O59": [8.13, 1.59, 0.54], "O60": [2.18, 0.72, 4.27], "O61": [10.13, 5.5, 7.65], "O62": [3.83, 1.21, 1.72], "O63": [4.37, 0.84, 7.04], "O64": [9.39, 4.86, 4.84], "O65": [3.43, 8.74, 3.34], "O66": [2.5, 3.34, 0.59], "O67": [1.54, 2.87, 5.88], "O68": [10.7, 0.94, 7.19], "O69": [9.55, 3.51, 1.63], "O70": [7.68, 6.7, 8.24], "O71": [0.52, 10.59, 9.18], "O72": [4.08, 5.98, 7.49], "Zr73": [10.72, 9.62, 7.65], "Zr74": [2.8, 7.58, 6.77], "Zr75": [7.3, 9.25, 1.59], "Zr76": [3.0, 2.78, 4.47], "Zr77": [8.45, 4.33, 8.25], "Zr78": [0.15, 6.69, 9.0], "Zr79": [5.44, 2.51, 7.7], "Zr80": [7.26, 0.61, 10.04], "Zr81": [8.38, 7.53, 10.12], "Zr82": [1.66, 1.44, 1.62], "Zr83": [7.89, 3.7, 0.48], "Zr84": [10.78, 4.38, 3.03], "Zr85": [10.85, 1.71, 9.5], "Zr86": [4.04, 9.83, 1.67], "Zr87": [5.87, 1.57, 2.38], "Zr88": [5.1, 5.24, 5.52], "Zr89": [5.41, 8.26, 4.19], "Zr90": [10.85, 6.29, 5.84], "Zr91": [1.23, 9.45, 3.61], "Zr92": [1.96, 9.71, 10.28], "Zr93": [7.88, 6.15, 3.91], "Zr94": [2.4, 4.1, 7.58], "Zr95": [9.0, 9.47, 4.52], "Zr96": [2.4, 5.25, 0.23], "Zr97": [5.48, 6.19, 1.32], "Zr98": [2.59, 6.54, 3.58], "Zr99": [8.26, 3.01, 4.91], "Zr100": [0.26, 1.38, 5.06], "Zr101": [9.49, 1.45, 2.2], "Zr102": [7.15, 8.35, 7.05], "Zr103": [4.1, 2.28, 10.67], "Zr104": [10.69, 7.28, 1.55], "Zr105": [8.44, 0.9, 7.16], "Zr106": [4.62, 9.93, 8.41], "Zr107": [5.67, 6.0, 8.92], "Bi108": [5.32, 11.05, 5.41]}}, "gap_in_hse06_ev": 4.98, "gap_in_r2scan_ev": 3.82, "levels": [{"charges": "+1/0", "above_valence_edge_in_hse06_ev": 1.56, "below_conduction_edge_in_hse06_ev": 3.42, "above_valence_edge_in_r2scan_ev": 0.74}, {"charges": "0/−1", "above_valence_edge_in_hse06_ev": 1.3, "below_conduction_edge_in_hse06_ev": 3.68, "above_valence_edge_in_r2scan_ev": 0.63}, {"charges": "−1/−2", "above_valence_edge_in_hse06_ev": 4.26, "below_conduction_edge_in_hse06_ev": 0.72, "above_valence_edge_in_r2scan_ev": 3.43}, {"charges": "+1/−1", "above_valence_edge_in_hse06_ev": 1.43, "below_conduction_edge_in_hse06_ev": 3.55, "above_valence_edge_in_r2scan_ev": 0.69}], "vertical_levels": [{"from_charge": "+1", "to_charge": "0", "above_valence_edge_in_hse06_ev": 2.84, "below_conduction_edge_in_hse06_ev": 2.14}, {"from_charge": "0", "to_charge": "+1", "above_valence_edge_in_hse06_ev": 0.41, "below_conduction_edge_in_hse06_ev": 4.56}, {"from_charge": "0", "to_charge": "−1", "above_valence_edge_in_hse06_ev": 2.37, "below_conduction_edge_in_hse06_ev": 2.61}, {"from_charge": "−1", "to_charge": "0", "above_valence_edge_in_hse06_ev": 0.37, "below_conduction_edge_in_hse06_ev": 4.61}, {"from_charge": "−2", "to_charge": "−1", "above_valence_edge_in_hse06_ev": 2.56, "below_conduction_edge_in_hse06_ev": 2.42}], "u_by_charge_in_hse06_ev": {"0": -0.26, "−1": 2.96}, "states_in_hse06": [{"charge": "+1", "unpaired_electrons": 0, "lowest_of_the_charges_tried_at_fermi_levels": "below 1.43 eV", "formation_energy_in_r2scan_ev": 7.68, "correction_included_in_hse06_ev": 0.14, "bonds_of_the_added_Bi": "O at 2.02, O at 2.04, O at 2.05, O at 2.08, O at 2.11 Å", "other_minima": [{"uncorrected_energy_over_this_in_hse06_ev": 0.07, "unpaired_electrons": 0}], "unpaired_electrons_tried_in_either_method": [0], "starts": {"HSE06": 2, "r²SCAN": 14}, "largest_force_ev_per_angstrom": 0.029, "relaxed_positions_of_atoms_that_moved_over_0.15_angstrom": {"O5": [11.3, 0.53, 3.09], "O9": [3.66, 4.84, 4.03], "O28": [7.1, 5.08, 1.69], "O43": [6.94, 9.41, 5.31], "O48": [5.4, -0.3, 3.51], "O52": [4.62, 2.09, 4.09], "O60": [2.35, 0.58, 4.5], "Zr76": [2.84, 3.13, 4.42], "Zr79": [5.51, 2.55, 7.58], "Bi108": [4.17, 11.08, 5.18]}}, {"charge": "0", "unpaired_electrons": 1, "carriers": "on or beside the defect", "formation_energy_in_r2scan_ev": 8.42, "bonds_of_the_added_Bi": "O at 2.11, O at 2.14, O at 2.17, O at 2.25, O at 2.28 Å", "atoms_with_most_spin": [{"atom": "O48", "spin": 0.19, "from_the_added_atom_angstrom": 2.2, "bonds": "Zr at 2.19, Bi at 2.25, Zr at 2.29, Zr at 2.32 Å"}, {"atom": "O63", "spin": 0.18, "from_the_added_atom_angstrom": 2.1, "bonds": "Bi at 2.11, Zr at 2.12, Zr at 2.20 Å"}, {"atom": "Bi108", "spin": 0.18}, {"atom": "O24", "spin": 0.15, "from_the_added_atom_angstrom": 2.2, "bonds": "Bi at 2.17, Zr at 2.27, Zr at 2.34, Zr at 2.51 Å"}], "other_minima": [{"uncorrected_energy_over_this_in_hse06_ev": 0.13, "unpaired_electrons": 1}], "unpaired_electrons_tried_in_either_method": [1], "starts": {"HSE06": 2, "r²SCAN": 19}, "largest_force_ev_per_angstrom": 0.01, "relaxed_positions_of_atoms_that_moved_over_0.15_angstrom": {"O9": [3.64, 4.84, 4.04], "O24": [4.31, 9.17, 6.25], "O28": [7.09, 5.06, 1.68], "O43": [6.91, 9.42, 5.31], "O52": [4.64, 2.17, 3.95], "O60": [2.28, 0.64, 4.48], "O63": [4.21, 0.86, 7.19], "Zr76": [2.86, 3.1, 4.39], "Zr93": [7.95, 6.2, 4.05], "Bi108": [4.17, 11.05, 5.19]}}, {"charge": "−1", "unpaired_electrons": 0, "carriers": "on or beside the defect", "lowest_of_the_charges_tried_at_fermi_levels": "above 1.43 eV and below 4.26 eV", "formation_energy_in_r2scan_ev": 9.05, "correction_included_in_hse06_ev": 0.01, "bonds_of_the_added_Bi": "O at 2.13, O at 2.22, O at 2.23, O at 2.44, O at 2.52 Å", "other_minima": [{"uncorrected_energy_over_this_in_hse06_ev": 0.12, "unpaired_electrons": 0}], "unpaired_electrons_tried_in_either_method": [0, 2], "starts": {"HSE06": 2, "r²SCAN": 22}, "largest_force_ev_per_angstrom": 0.012, "relaxed_positions_of_atoms_that_moved_over_0.15_angstrom": {"O9": [3.61, 4.85, 4.09], "O24": [4.24, 9.12, 6.41], "O28": [7.11, 5.05, 1.69], "O33": [5.82, 2.73, 0.65], "O36": [2.7, 8.99, 8.43], "O43": [6.87, 9.43, 5.33], "O48": [5.69, -0.39, 3.18], "O52": [4.66, 2.22, 3.85], "O60": [2.24, 0.68, 4.52], "O63": [4.18, 0.85, 7.24], "O65": [3.47, 8.92, 3.43], "Zr76": [2.9, 3.07, 4.39], "Zr93": [7.94, 6.2, 4.05], "Bi108": [4.21, 11.01, 5.24]}}, {"charge": "−2", "unpaired_electrons": 1, "carriers": "on or beside the defect", "lowest_of_the_charges_tried_at_fermi_levels": "above 4.26 eV", "formation_energy_in_r2scan_ev": 12.49, "correction_included_in_hse06_ev": 0.12, "bonds_of_the_added_Bi": "O at 2.12, O at 2.29, O at 2.31 Å", "atoms_with_most_spin": [{"atom": "Bi108", "spin": 0.48}], "other_minima": [{"uncorrected_energy_over_this_in_hse06_ev": 0.18, "unpaired_electrons": 1}], "unpaired_electrons_tried_in_either_method": [1], "starts": {"HSE06": 2, "r²SCAN": 19}, "largest_force_ev_per_angstrom": 0.022, "relaxed_positions_of_atoms_that_moved_over_0.15_angstrom": {"O1": [5.6, 8.06, 8.64], "O9": [3.59, 4.86, 4.14], "O24": [4.74, 8.96, 6.53], "O28": [7.09, 5.02, 1.77], "O43": [6.95, 9.44, 5.27], "O52": [4.64, 2.25, 3.88], "O58": [6.59, 7.0, 10.8], "O60": [2.09, 0.87, 4.28], "O63": [4.15, 0.78, 7.33], "Zr76": [2.88, 3.04, 4.39], "Zr79": [5.44, 2.43, 7.56], "Zr87": [5.82, 1.51, 2.51], "Zr102": [6.96, 8.44, 7.08], "Zr106": [4.64, 9.87, 8.59], "Bi108": [3.78, 10.72, 5.43]}}]}